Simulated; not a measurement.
{"formula": "YCoRh2B", "space_group": "P4/mmm", "property": "optical response and colour of a metal", "method": {"name": "r²SCAN", "program": "dft", "known_error": "In our tests on 21 metals, its reflectance near 633 nm missed the measured one by 4 percentage points in the median, but by 19 to 28 in copper, TiN and AuAl₂, and in an earlier test by 38 in VN."}, "notes": ["The spectrum is that of independent particles, without local fields or spin–orbit coupling. The free electrons' damping isn't calculated, but taken as 0.1 eV. The transitions between bands are smeared by 0.1 eV, and their lifetimes, which would smooth peaks and dips, are left out.", "A reflectance is a flat surface's at normal incidence, and the colour is that of its mirror reflection in daylight. They and ε are means over polarisations. The film is free-standing and has that mean ε, and the sunlight is AM1.5G. The sphere is far smaller than the wavelength, and a value for a range is a mean over photon energy.", "These are the figures of the magnetic order that is given, and can change much with that order. The plasma energy and colour can be far off if the moments are false.", "The lowest plasmon is taken as the first energy at which ε₁ rises through zero with an ε₂ under 2, or under 5 if that zero is sharp. The strongest peak of energy loss can lie far higher. Over 8 eV ε₁ often grazes zero, so the plasmon can be many eV wide, and another zero could have counted. Its energy hasn't been tested against measurement.", "The remaining notes are on the crystal's structure and ground state.", "r²SCAN puts the magnetic metals Cr, Fe and Co too low in energy beside many of their compounds, so one that has been made can seem unstable, most of all where that element is among its competing phases.", "r²SCAN can give a metal moments that are too large, or that the real one lacks, and can choose the wrong order."], "structure": {"cell": {"a": 4.178, "c": 3.994}, "sites": [["Y", "1a", 0, 0, 0], ["Co", "1c", 0.5, 0.5, 0], ["Rh", "2e", 0, 0.5, 0.5], ["B", "1d", 0.5, 0.5, 0.5]], "relaxed_in": "r²SCAN", "starting_structure": "a calculated one from the Alexandria database"}, "values": {"unscreened_plasma_energy_of_free_electrons_eV": 2.96, "least_unscreened_plasma_energy_over_polarisations_eV": 2.71, "polarisation_of_plasmon_and_onset": "along c", "lowest_plasmon_eV": 14.1, "interband_onset_eV": null, "reflectance_percent": {"450 nm": 56, "550 nm": 59, "633 nm": 54, "650 nm": 54}, "permittivity_at_633_nm": {"ε1": 12, "ε2": 28}, "interband_ε2": {"0.5 eV": 12, "0.75 eV": 15, "1 eV": 15, "1.25 eV": 20, "1.5 eV": 29, "2 eV": 28, "3 eV": 13, "5 eV": 9.5}, "colour_CIELAB": {"L*": 81, "a*": -4, "b*": 2, "C*": 4}, "sunlight_absorbed_by_an_opaque_piece_percent": 47, "daylight_through_a_10_nm_film_percent": 15, "width_of_hyperbolic_range_eV": 0.0, "absorption_of_a_small_sphere_in_water_um2_per_um3": {"400 to 700 nm": 13, "700 to 1350 nm": 3.0}, "mean_interband_ε2_from_800_to_2500_nm": 18}, "ground_state": {"method": "r²SCAN", "program": "dft", "energy_above_hull_meV_per_atom": 44, "magnetic_order": "ferromagnetic"}, "notes_on_the_results": {"notes": ["The free electrons' plasma energy is 2.96 eV (2.7 across c and 3.4 along c). The plasmon is given for light polarised along c, where the crystal conducts best. That polarisation's ε₁ first rises through zero at 0.66 eV, but with an ε₂ of 23 that is too damped to count as a plasmon. The lowest zero that is sharp, or has little loss, is the plasmon at 14.10 eV.", "Up to 8 eV, the mean ε₂ of the transitions between bands has a local peak of 31 at 2.2 eV. For light polarised along c, the ε₂ of the transitions between bands is already over 1 at 0.3 eV, the lowest energy that is looked at, so no onset is given. A clear window, in which it stays under 1 just above the plasmon, is looked for only where the plasmon lies under 5 eV.", "The absorption of a small sphere of it in water has no strong, clear peak between 0.5 and 5 eV, but rises to 51 μm² per μm³ by 5 eV. The sphere's plasmon needs ε₁ near −3.5 and a small ε₂.", "From 4.90 eV to 6.16 eV, ε₁ is negative for one polarisation and positive for another, and that is the widest of several such stretches. But to count as hyperbolic it has to be larger in size than ε₂ in both, and no such range is 0.05 eV wide. Within that stretch it comes nearest at 5.16 eV, where ε is −1.3 + 8.8i across c and 1.0 + 6.7i along c."]}, "run_times": {"this_property": ["r²SCAN single point with independent-particle optics (5 atoms, 1,296 k-points, 324-point k-mesh for the optics, 78 bands, k·p interpolation between the k-points, spin-polarised): 71 s on 4 vCPUs (AMD EPYC)."]}}